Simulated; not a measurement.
{"material": "amorphous La₀.₅Si₀.₅O₁.₅N₀.₁₇ on Si", "family": "amorphous insulators on silicon, germanium and other cubic channels", "design": {"channel": "Si", "host": "La", "guest": "Si", "share": 0.5, "nitrogen": 0.1}, "what": "one cell of amorphous La₀.₅Si₀.₅O₁.₅N₀.₁₇", "formula": "La19N7O56Si19", "method": "Quenched from the melt with the learned potential PET-MAD, which also gave the vibrations, and relaxed with its cell in r²SCAN (our DFT code). The gap with vibrations is from one snapshot, so its difference from the gap at rest is noisy. A gap is at Γ. It passes over one filled level for every 20 anions, and up to as many empty ones that are spread over fewer than ten atoms. The optical permittivity is from r²SCAN in VASP.", "check_against_measurements": {"summary": "This method failed its check, against internal photoemission from one group on 12 channels and photoemission from seven groups on silicon. Between channels, a change in the insulator's conduction edge over the channel's valence edge was 0.68 eV off (root mean square), where 0.5 was allowed and predicting no change gives 0.70. A change of insulator was 0.69 eV off for electrons, against 0.64, and 0.87 for holes, against 0.92. Without silica, both were about twice as far off as predicting no change. Against internal photoemission, the conduction edges of insulators other than silica lay 0.5 eV too low on silicon, on average, and 0.5 eV too high on germanium. Barriers for holes were 0.7 eV too high on average, and Al₂O₃'s and HfO₂'s on silicon 0.9 to 2.3 eV too high. Nine of the alloy channels weren't compared, SiGe among them. The channel's gap, which the barrier for electrons subtracts, is unchecked, as are the density, the permittivity and the bonds.", "properties": {}}, "caveats": ["By our own rule, a cell is partly crystallised if its cations' strongest Bragg peak is over half a perfect crystal's. Glassy ones have 0.15 to 0.4 of it, and some lie between.", "The hybrid's gaps of these glasses can miss those of real films by about 2 eV either way. Silica's is 9.9 eV against a measured 8.9 (Afanas'ev and Stesmans, 2000)."], "quench_ps": 13.8, "partly_crystallised": false, "density_g_cm3": 4.375, "optical_permittivity_zz": 3.197, "gap_ev": {"r2scan": 3.953, "hse06": 4.978, "dielectric_dependent_pbe0": 6.26, "dielectric_dependent_pbe0_with_vibrations": 6.249}, "cations": {"La": {"anions_around": 6.737, "median_bond_angstrom": 2.508}, "Si": {"anions_around": 4.0, "median_bond_angstrom": 1.641}}, "largest_force_left_ev_angstrom": 0.06, "structure_from_learned_potential": {"lattice_angstrom": [[11.633, 0.0, 0.0], [0.0, 11.633, 0.0], [0.0, 0.0, 11.633]], "sites_fractional": [["La", 0.884, 0.1482, 0.8179], ["La", 0.0303, 0.3244, 0.1189], ["O", 0.3854, 0.2966, 0.7106], ["Si", 0.0254, 0.7576, 0.8851], ["Si", 0.2207, 0.0475, 0.102], ["O", 0.7386, 0.3057, 0.8447], ["O", 0.5719, 0.942, 0.3216], ["Si", 0.7662, 0.5263, 0.1482], ["O", 0.3712, 0.4398, 0.5378], ["O", 0.0875, 0.0815, 0.7742], ["La", 0.1247, 0.7084, 0.1774], ["N", 0.002, 0.2641, 0.4771], ["O", 0.0743, 0.7007, 0.767], ["Si", 0.3398, 0.9836, 0.4564], ["Si", 0.4949, 0.0894, 0.0245], ["La", 0.3992, 0.2382, 0.2194], ["Si", 0.7921, 0.6223, 0.9099], ["O", 0.7576, 0.6545, 0.1934], ["O", 0.1711, 0.3319, 0.9569], ["O", 0.9112, 0.6914, 0.936], ["La", 0.7408, 0.4138, 0.6854], ["O", 0.6669, 0.0791, 0.7084], ["O", 0.1708, 0.1558, 0.1814], ["O", 0.5313, 0.2211, 0.0489], ["O", 0.1221, 0.7374, 0.9824], ["Si", 0.3452, 0.4226, 0.3962], ["O", 0.9086, 0.0661, 0.5777], ["N", 0.7784, 0.9652, 0.2184], ["La", 0.187, 0.5399, 0.6989], ["O", 0.8698, 0.7855, 0.357], ["Si", 0.6469, 0.0256, 0.2365], ["Si", 0.1104, 0.9797, 0.8696], ["N", 0.9883, 0.9003, 0.8817], ["Si", 0.1585, 0.5723, 0.4273], ["Si", 0.8815, 0.9479, 0.5051], ["O", 0.6259, 0.8802, 0.8151], ["O", 0.1162, 0.3358, 0.6845], ["O", 0.5201, 0.4835, 0.7002], ["N", 0.2848, 0.5524, 0.3563], ["Si", 0.2301, 0.4513, 0.0086], ["Si", 0.8941, 0.9003, 0.2794], ["O", 0.3587, 0.6527, 0.6929], ["O", 0.5314, 0.6719, 0.8211], ["O", 0.9118, 0.2317, 0.0048], ["La", 0.4522, 0.5531, 0.1826], ["O", 0.7819, 0.5193, 0.0036], ["O", 0.5538, 0.6781, 0.5819], ["O", 0.6241, 0.1587, 0.2763], ["O", 0.0488, 0.5983, 0.3449], ["O", 0.7399, 0.0442, 0.92], ["La", 0.604, 0.0777, 0.5136], ["O", 0.2632, 0.3112, 0.366], ["La", 0.1454, 0.1459, 0.3875], ["Si", 0.8849, 0.2008, 0.5361], ["O", 0.1331, 0.4543, 0.5035], ["O", 0.8708, 0.2617, 0.6613], ["La", 0.2328, 0.2213, 0.8045], ["O", 0.3158, 0.8669, 0.3819], ["N", 0.167, 0.6762, 0.5328], ["La", 0.8246, 0.8884, 0.0302], ["O", 0.7452, 0.9318, 0.4901], ["O", 0.3375, 0.4121, 0.0897], ["O", 0.2653, 0.5334, 0.9004], ["O", 0.7737, 0.5843, 0.7819], ["O", 0.4917, 0.8073, 0.9912], ["O", 0.2172, 0.0128, 0.5228], ["O", 0.4945, 0.7082, 0.3023], ["La", 0.6724, 0.7476, 0.3733], ["Si", 0.5846, 0.7758, 0.896], ["La", 0.4114, 0.8746, 0.1937], ["Si", 0.0381, 0.3707, 0.5701], ["O", 0.2179, 0.9026, 0.8217], ["O", 0.4418, 0.9611, 0.5464], ["O", 0.745, 0.5519, 0.4454], ["O", 0.9539, 0.9823, 0.3821], ["N", 0.4715, 0.4032, 0.326], ["O", 0.7018, 0.7247, 0.9544], ["O", 0.9442, 0.4688, 0.6092], ["O", 0.9437, 0.8435, 0.5727], ["O", 0.1482, 0.058, 0.9805], ["La", 0.3111, 0.7357, 0.9154], ["La", 0.7185, 0.295, 0.031], ["La", 0.1316, 0.857, 0.6294], ["Si", 0.4968, 0.6234, 0.6942], ["O", 0.5701, 0.3156, 0.5627], ["O", 0.2103, 0.9229, 0.1613], ["O", 0.5818, 0.0074, 0.1067], ["O", 0.9713, 0.8606, 0.1703], ["N", 0.3626, 0.0669, 0.0755], ["O", 0.1267, 0.5031, 0.0894], ["La", 0.6709, 0.3758, 0.368], ["La", 0.9164, 0.6398, 0.4972], ["O", 0.5144, 0.0599, 0.8886], ["La", 0.3785, 0.7044, 0.4758], ["O", 0.7665, 0.2135, 0.4666], ["Si", 0.461, 0.3741, 0.626], ["Si", 0.6351, 0.0208, 0.8277], ["O", 0.3166, 0.702, 0.1155], ["O", 0.3586, 0.0891, 0.3665], ["O", 0.8563, 0.4249, 0.1877], ["O", 0.6429, 0.4571, 0.1654]]}, "structure_after_r2scan": {"lattice_angstrom": [[11.802, 0.308, 0.199], [0.308, 11.128, -0.216], [0.199, -0.216, 12.058]], "sites_fractional": [["La", 0.8495, 0.1159, 0.7911], ["La", 0.0346, 0.317, 0.9946], ["O", 0.3733, 0.3465, 0.6868], ["Si", 0.0448, 0.7855, 0.8877], ["Si", 0.2069, 0.0765, 0.1082], ["O", 0.777, 0.2923, 0.8702], ["O", 0.5683, 0.9787, 0.3488], ["Si", 0.7363, 0.5149, 0.1457], ["O", 0.3886, 0.453, 0.499], ["O", 0.0639, 0.1593, 0.8344], ["La", 0.1276, 0.6914, 0.167], ["N", 0.9801, 0.2534, 0.4901], ["O", 0.1017, 0.714, 0.7789], ["Si", 0.303, 0.0237, 0.5213], ["Si", 0.4803, 0.0468, 0.0338], ["La", 0.3862, 0.2798, 0.1605], ["Si", 0.8747, 0.5961, 0.9595], ["O", 0.6638, 0.6203, 0.2156], ["O", 0.2129, 0.3666, 0.8915], ["O", 0.936, 0.7226, 0.9474], ["La", 0.7777, 0.4384, 0.7521], ["O", 0.6563, 0.0341, 0.742], ["O", 0.1846, 0.2222, 0.1338], ["O", 0.5158, 0.1836, 0.0243], ["O", 0.1345, 0.7929, 0.9863], ["Si", 0.3565, 0.4334, 0.3637], ["O", 0.8897, 0.0506, 0.5845], ["N", 0.7684, 0.9517, 0.2168], ["La", 0.2183, 0.5315, 0.7189], ["O", 0.8383, 0.7515, 0.3373], ["Si", 0.6404, 0.0251, 0.2406], ["Si", 0.1051, 0.0241, 0.8748], ["N", 0.9989, 0.9291, 0.8535], ["Si", 0.1505, 0.5765, 0.4247], ["Si", 0.8645, 0.9265, 0.5102], ["O", 0.6803, 0.8284, 0.8498], ["O", 0.131, 0.3502, 0.6432], ["O", 0.5567, 0.4666, 0.6359], ["N", 0.2706, 0.5579, 0.3434], ["Si", 0.2483, 0.4767, 0.9776], ["Si", 0.8734, 0.875, 0.2825], ["O", 0.3924, 0.6378, 0.6923], ["O", 0.6123, 0.629, 0.7637], ["O", 0.9009, 0.1787, 0.0418], ["La", 0.474, 0.5952, 0.1525], ["O", 0.8539, 0.5676, 0.0893], ["O", 0.5545, 0.6919, 0.5585], ["O", 0.6356, 0.1711, 0.2329], ["O", 0.0586, 0.6478, 0.348], ["O", 0.7299, 0.0349, 0.9421], ["La", 0.5967, 0.069, 0.5465], ["O", 0.2867, 0.311, 0.3452], ["La", 0.1452, 0.1787, 0.3665], ["Si", 0.8617, 0.1917, 0.5346], ["O", 0.08, 0.4521, 0.4527], ["O", 0.8101, 0.2555, 0.6518], ["La", 0.2475, 0.1968, 0.7265], ["O", 0.2864, 0.8796, 0.5142], ["N", 0.1708, 0.6505, 0.5494], ["La", 0.8994, 0.9736, 0.0545], ["O", 0.7316, 0.9043, 0.509], ["O", 0.3546, 0.4451, 0.0561], ["O", 0.2793, 0.5903, 0.9037], ["O", 0.9345, 0.4828, 0.8908], ["O", 0.5269, 0.7046, 0.965], ["O", 0.1797, 0.085, 0.5654], ["O", 0.4609, 0.7415, 0.3157], ["La", 0.6471, 0.7425, 0.3828], ["Si", 0.6349, 0.6994, 0.8818], ["La", 0.3801, 0.9191, 0.2544], ["Si", 0.0278, 0.3749, 0.5588], ["O", 0.2238, 0.9798, 0.8119], ["O", 0.3973, 0.0646, 0.6067], ["O", 0.7348, 0.5416, 0.4378], ["O", 0.9224, 0.9545, 0.3887], ["N", 0.4751, 0.4217, 0.2803], ["O", 0.749, 0.6176, 0.9087], ["O", 0.9311, 0.4681, 0.6208], ["O", 0.9341, 0.8152, 0.5644], ["O", 0.1168, 0.0446, 0.0112], ["La", 0.3315, 0.7958, 0.9376], ["La", 0.7062, 0.2554, 0.0531], ["La", 0.113, 0.8468, 0.6285], ["Si", 0.5263, 0.6119, 0.6632], ["O", 0.535, 0.2694, 0.5216], ["O", 0.1778, 0.013, 0.224], ["O", 0.5503, 0.9824, 0.1363], ["O", 0.9761, 0.8482, 0.1897], ["N", 0.3433, 0.0334, 0.071], ["O", 0.1336, 0.5049, 0.0583], ["La", 0.663, 0.3578, 0.3691], ["La", 0.9015, 0.6132, 0.4719], ["O", 0.5118, 0.9735, 0.9149], ["La", 0.3656, 0.6876, 0.4841], ["O", 0.7557, 0.1798, 0.4548], ["Si", 0.4619, 0.3742, 0.5889], ["Si", 0.6422, 0.9707, 0.859], ["O", 0.3183, 0.7534, 0.1227], ["O", 0.3226, 0.0661, 0.3956], ["O", 0.7774, 0.3945, 0.2085], ["O", 0.6469, 0.4647, 0.0565]]}, "run_times": ["r²SCAN and HSE06 on the channel's crystal in our DFT code (8 atoms): 26 s on 16 vCPUs (Intel Xeon).", "melt, quench and vibrations of the glass with PET-MAD, 6 runs (101 atoms): 1,865 to 2,825 s each on 4 vCPUs (AMD EPYC).", "r²SCAN relaxation of the glass in our DFT code, 6 runs (101 atoms): 283 to 578 s each on 16 vCPUs (AMD EPYC, Intel Xeon).", "levels of the glass in our DFT code, once with HSE06 and twice with dielectric-dependent PBE0, 6 runs (101 atoms): 199 to 437 s each on 16 vCPUs (AMD EPYC, Intel Xeon).", "melt and quench of the insulator on the channel with PET-MAD, 10 runs (215 atoms): 561 to 1,284 s each on 16 vCPUs (AMD EPYC, Intel Xeon).", "r²SCAN relaxation of the stack in our DFT code, 10 runs (215 atoms): 144 to 646 s each on 16 vCPUs (AMD EPYC, Intel Xeon)."]}